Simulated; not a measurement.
{"formula": "Pb2HgO2IBr", "space_group": "Cm", "property": "effective masses", "method": {"name": "r²SCAN+rVV10 without spin–orbit coupling or phonons, as the bare bands' conductivity masses, averaged over each edge's carriers at 300 K", "program": "The DFT code and BoltzTraP2 26.3.1", "known_error": "Without spin–orbit coupling, masses in compounds of Tl, Pb, Bi, Po or At can be far off, and in our tests on two lead chalcogenides were about four times the measured ones or more."}, "notes": ["A carrier's mass is the harmonic mean over directions.", "The distance to the next band is the least at one k-point, among the states within 0.1 eV of the edge.", "Spin–orbit coupling on its heavy atoms can change the masses markedly.", "Coordinates of k are in the reciprocal axes of the conventional cell.", "The remaining notes are on the crystal's structure and ground state.", "The gap in r²SCAN+rVV10 is typically 20 to 30% too narrow, by our tests.", "With spin–orbit coupling a gap in r²SCAN+rVV10 is usually too narrow, so it needn't be nearer the real one than the gap without."], "structure": {"cell": {"a": 11.994, "b": 4.037, "c": 8.464, "beta": 123.58}, "sites": [["Pb", "2a", 0, 0, 0], ["Pb", "2a", 0.3702, 0, 0.5529], ["Hg", "2a", 0.1838, 0, 0.7707], ["O", "2a", 0.3759, 0, 0.8332], ["O", "2a", 0.9949, 0, 0.7178], ["I", "2a", 0.7685, 0, 0.1297], ["Br", "2a", 0.6233, 0, 0.4469]], "relaxed_in": "r²SCAN+rVV10", "starting_structure": "a calculated one from the Open Quantum Materials Database"}, "values": {"electron_mass_mₑ": 0.51, "electron_masses_by_direction_mₑ": {"along b": 0.44, "at 7° from the normal to the bc plane": 0.46, "at 7° from c": 0.67}, "electron_density_of_states_mass_mₑ": 0.79, "effective_density_of_conduction_states_at_300_K_per_cm3": 1.8e+19, "conduction_bottom_at": "near k = (0, 0.34, 0)", "distance_to_the_next_conduction_band_eV": 1.02, "hole_mass_mₑ": 1.2, "hole_masses_by_direction_mₑ": {"at 15° from the normal to the bc plane": 0.71, "at 15° from c": 1.5, "along b": 2.8}, "hole_density_of_states_mass_mₑ": 1.6, "effective_density_of_valence_states_at_300_K_per_cm3": 5.1e+19, "valence_top_at": "zone-boundary point k = (1, 0, 0)", "distance_to_the_next_valence_band_eV": 0.2}, "ground_state": {"method": "r²SCAN+rVV10", "program": "dft", "energy_above_hull_meV_per_atom": 4, "magnetic_order": "none"}, "run_times": {"this_property": ["r²SCAN+rVV10 single point with band energies (7 atoms, 60 k-points, bands at 86 k-points): 15 s on 4 vCPUs (Intel Xeon).", "r²SCAN+rVV10 single point with band energies, 4 runs (7 atoms, 60 k-points): from 6 s (bands at 247 k-points) to 14 s (bands at 320 k-points) on 16 vCPUs, summing to 37 s.", "BoltzTraP2, band interpolation and Boltzmann transport (7 atoms, 4 bands, 584 irreducible k-points): 7 s on 4 vCPUs (AMD EPYC).", "Together these used 11 vCPU-minutes."]}}